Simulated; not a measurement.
{"formula": "NaZnPO4", "space_group": "P2_1/c", "property": "point defect", "of": {"defect": "Pm on Na's site"}, "method": {"name": "r²SCAN supercell at one k-point, searched from several starting structures in PBEsol, corrected for its size, and set against HSE06's band edges, with the 4f electrons of Pm held in the core, as many as Pm³⁺ has", "program": "VASP 6.6.1, with our DFT code for the band edges and the permittivity, and pydefect 0.10.1 for the correction", "known_error": "This sort of defect wasn't checked systematically, but donors' levels deeper than 0.1 eV were 0.4 eV from measured ones on average, and anion vacancies' 0.6 eV; any level at which the 4f shell of Pm gains or loses an electron is missing, and so is any charge that needs one; formation energies were 0.5 eV off for Schottky and Frenkel pairs, nearly all in halides, and a like calculation of neutral oxygen vacancies was 0.8 eV off."}, "notes": ["Charges from +2 to 0 were calculated, in a supercell of 112 atoms whose images lie 12.4 Å apart. There, at one mean-value k-point, away from Γ, VASP relaxed twelve defect structures with PBEsol, and then, with r²SCAN, the best at each charge that the defect held. A relaxation stops, often at its first step in the second functional, once it is predicted to gain under 4 meV more in the first or 8 meV in the second, and that gain is counted. One that runs out of steps may have up to 50 meV left. The size correction (after Kumagai and Oba) uses a static permittivity of 4.7 to 5.8 by axis.", "The remaining notes are on the crystal's structure and ground state.", "The gap in r²SCAN is typically 20 to 30% too narrow, by our tests."], "caution": "Some of these results are doubtful; see the notes after them.", "values": {"host_band_gap_eV": 5.87, "stable_charges": [2, 0], "further_charges_may_be_stable": true, "transition_levels": [{"charges": "+2/0", "above_valence_band_eV": 4.45, "below_conduction_band_eV": 1.42}], "formation_energy_with_fermi_level_at_valence_band_top_eV": {"+2": -4.32, "+1": 0.18, "0": 4.59}, "formation_energy_with_fermi_level_in_mid_gap_eV": 1.55, "growth_for_these_energies": {"favours_the_defect": "most", "chemical_potentials_from_elements_at_0_K_eV": {"Pm": -5.7, "Na": -2.04}, "in_equilibrium_with": ["elemental Zn", "solid PmPO₄ (structure by analogy)"]}, "capture_of_a_carrier": {"charge_before": 0, "captures": "hole", "zero_phonon_line_eV": 4.4, "relaxation_energy_eV": 1.18, "mean_phonon_energy_meV": 56, "huang_rhys_factor": 21.3, "classical_barrier_to_nonradiative_capture_eV": 2.19, "emission_peak_if_radiative_eV": 3.22, "emission_width_at_300_K_eV": 0.68}}, "structure": {"cell": {"a": 5.201, "b": 9.957, "c": 8.991, "beta": 124.95}, "sites": [["Na", "4e", 0.2007, 0.1164, 0.4841], ["Zn", "4e", 0.3019, 0.6699, 0.5068], ["P", "4e", 0.4202, 0.0983, 0.2195], ["O", "4e", 0.1126, 0.1265, 0.202], ["O", "4e", 0.3055, 0.6441, 0.087], ["O", "4e", 0.4164, 0.1745, 0.0701], ["O", "4e", 0.4724, 0.553, 0.714]], "relaxed_in": "r²SCAN", "starting_structure": "a calculated one from the Materials Project"}, "ground_state": {"method": "r²SCAN", "program": "our DFT code", "energy_above_hull_meV_per_atom": 0, "magnetic_order": "none"}, "notes_on_the_results": {"notes": ["Aligned by the mean electrostatic potential, HSE06's valence-band top lies 0.89 eV below r²SCAN's, and its conduction-band bottom 0.39 eV above r²SCAN's, whose gap is 4.58 eV with the supercell's settings. Unless it is said below, a deep level stays put while those edges move, so its depth changes by that edge's shift.", "The level (+2/0) takes more than one electron at once, but there the charge +1 lies 0.05 eV higher, so near that a negative U isn't shown.", "At a charge of +2, it has 6 O at 2.28 to 2.62 Å, where Na had 5 O at 2.28 to 2.70 Å. At a charge of 0, it has 6 O at 2.32 to 2.87 Å, where Na had 5 O at 2.28 to 2.70 Å, and lies 0.5 Å off the site, and 2 O atoms have moved 1.0 to 1.2 Å off their sites.", "At a charge of 0 the defect can capture a hole from the valence-band top, which frees 4.40 eV. The atoms then move, by 5.0 amu^½ Å in mass-weighted distance, and give 1.18 eV to phonons, so the emission peaks at 3.22 eV. Of that relaxation, 0.38 eV is the correction for the cell's size, mostly for the ions' polarisation beyond it. The motion and its forces are only those within the cell. By the forces that set off that motion, the phonons' mean energy is 56 meV, and so the Huang–Rhys factor is 21. That makes the band 0.60 eV wide at half its height in the cold, and 0.68 eV at 300 K. The two states' parabolas cross 2.2 eV up, which is the classical barrier to capture without light. Any error in HSE06's gap passes into these energies. This capture is at the level (+1/0), 4.40 eV above the valence-band top and 1.46 eV below the conduction-band bottom. That isn't among the levels above, since the state at a charge of +1 misses being stable by 0.05 eV where it comes nearest. In that state, with one unpaired electron and 73% of the atoms' spin on one Pm and one Zn, it has 6 O at 2.34 to 2.79 Å, where Na had 5 O at 2.28 to 2.70 Å, and lies 0.4 Å off the site, and 2 O atoms have moved 0.7 to 0.9 Å off their sites. Stiff modes rule the phonons' mean energy, so the Huang–Rhys factor is a lower bound. This isn't the light of a transition within Pm's own d or f shells, which wasn't calculated. The hole is taken from its band's edge, though by this method it first traps itself in this crystal, by 0.78 eV, which would lower the zero-phonon line by as much. In our tests in GaN, this method's emission peaks were 0.15 to 0.9 eV too low.", "The 4f electrons of Pm are held in the core, so any band edge, level or trapping that they would bring is left out. No run was made at a negative charge, since the search stops where PBEsol shows no level of the defect's own for more electrons, so such a state isn't ruled out.", "O₂ is taken as no richer than at 1000 K and 1 bar, and all else is at 0 K. With the Fermi level less than 2.16 eV above the valence-band top its energy is below zero, so it would form until it had pushed the Fermi level back.", "Only the nearest neighbours are listed, so longer bonds may be left out. HSE06 often makes so wide a gap too narrow, by a few tenths of an eV or, in the widest, by over 2 eV, so levels may lie further from one edge or both than is given, and one just inside the true gap may be missed. The edges' error also passes into the formation energies of charged states, and of those with a shallow or localised carrier.", "Another form of this crystal is 1 meV per atom lower, so this one may be unstable to a distortion that this supercell can't hold."]}, "run_times": {"this_property": ["Our DFT code, r²SCAN single point (28 atoms, 24 k-points): 13 s on 4 vCPUs (AMD EPYC).", "Our DFT code, HSE06 single point with band energies (28 atoms, 12 k-points, bands at 2 k-points): 97 s on 16 vCPUs (AMD EPYC).", "Our DFT code, r²SCAN single point with band energies (28 atoms, 72 k-points, bands at 4 k-points): 10 s on 16 vCPUs (AMD EPYC).", "Our DFT code, r²SCAN DFPT Γ-point phonons, permittivity and Born charges with their ground state (28 atoms, 24 k-points, further k-points of its own for the field's response): 45 s on 16 vCPUs (AMD EPYC).", "pydefect, finite-size charge corrections, 11 runs: 2 to 3 s each on 4 vCPUs (AMD EPYC), summing to 27 s.", "Its runs, timed or not, include those on the perfect crystal, and any on an element, but not those behind its hull of competing phases."]}}